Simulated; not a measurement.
{"formula": "BN", "space_group": "P6_3/mmc", "property": "a dopant's or impurity's charge states, levels and formation energy", "of": {"defect": "Cr on B's site"}, "series": ["Guests on B's site in BN (P6_3/mmc)", "Cr on B's site in different crystals"], "results": {"r²SCAN+rVV10": {"method": {"name": "r²SCAN+rVV10 supercell at one k-point, searched from several starting structures in PBEsol, corrected for its size, and set against HSE06's band edges, with the energies of the states that are stable or nearly so from a larger supercell of 200 atoms", "program": "VASP 6.6.1 for the supercells and the alignment of the band edges, and our DFT code for the host's permittivities, gap in HSE06 and competing phases, with our own scripts for the search, the relaxations and the size correction", "known_error": "As it's run here, against 45 measured levels of 3d metals on a site (19 in Si or Ge), this method was 0.21 eV off on average, or 17% of the gap (101% at worst), and mostly too high, where guessing mid-gap is 24% off. Any that it didn't find in the gap (8) count as at its edge. That missed our pass mark, since it often mistook the change from one guest to another. As it's run here, 30 levels of 3d metals were 0.19 eV from measured ones on average, or 22% of their mean depth, and mostly too high. Any that it didn't find in the gap (1) count as at its edge. The tests of the method as it's run here weren't blind: the calculation, and our rules for which values count, were refined after results on those cases had been seen, though nothing was fitted to them. With earlier builds and no larger supercell, a blind test passed our mark on 28 levels of Ti to Cu, nearly all in tetrahedral semiconductors, whose depths were 0.18 eV from measured ones on average (21% of the mean depth), though both in gaps of over 3.5 eV were 0.8 eV too high. Formation energies were checked only for 8 interstitial 3d metals in Si, and were 0.43 eV (16%) from measured ones on average, and mostly too low.", "formation_energies": "They are VASP's, all lowered by 0.08 eV, which is our DFT code's difference from it on single points at a charge of 0, each with its own elements. That is because VASP's PAW files here are lighter."}, "values": {"host_band_gap_in_HSE06_eV": 5.51, "stable_charges": [1, 0, -1, -2], "transition_levels": [{"charges": "+1/0", "above_valence_band_eV": 2.21, "below_conduction_band_eV": 3.3}, {"charges": "0/-1", "above_valence_band_eV": 4.41, "below_conduction_band_eV": 1.11}, {"charges": "-1/-2", "above_valence_band_eV": 5.51, "below_conduction_band_eV": 0.0}], "formation_energy_with_fermi_level_at_valence_band_top_eV": {"+2": 1.81, "+1": 1.63, "0": 3.84, "-1": 8.25, "-2": 13.76, "-3": 19.79}, "formation_energy_with_fermi_level_in_mid_gap_eV": 3.84, "growth_for_these_energies": {"favours_the_defect": "most", "chemical_potentials_from_elements_at_0_K_eV": {"Cr": -0.85, "B": -1.77}, "in_equilibrium_with": ["solid CrN from the Materials Project"]}, "unpaired_electrons": {"+1": 2, "0": 3, "-1": null, "-2": null}, "capture_of_a_carrier": {"charge_before": 1, "captures": "electron", "zero_phonon_line_eV": 3.3, "relaxation_energy_eV": 0.54, "mean_phonon_energy_meV": 113, "huang_rhys_factor": 4.8, "classical_barrier_to_nonradiative_capture_eV": 3.49, "emission_peak_if_radiative_eV": 2.76, "emission_width_at_300_K_eV": 0.59}}, "bader_charges": {"method": "Bader's partition of r²SCAN+rVV10's density in our DFT code, on VASP's structures and spins, in units of e. They are usually much smaller than formal charges.", "by_the_cell's_charge": {"+1": {"guest": 1.72, "atom_that_it_replaces": 2.31, "nearest_neighbours": [{"element": "N", "count": 4, "mean_charge": -2.0, "in_the_perfect_crystal": -2.31}]}, "0": {"guest": 1.56, "atom_that_it_replaces": 2.31, "nearest_neighbours": [{"element": "N", "count": 3, "mean_charge": -2.04, "in_the_perfect_crystal": -2.31}]}, "−1": {"guest": 1.42, "atom_that_it_replaces": 2.31, "nearest_neighbours": [{"element": "B", "count": 1, "mean_charge": 1.89, "in_the_perfect_crystal": 2.31}, {"element": "N", "count": 4, "mean_charge": -2.14, "in_the_perfect_crystal": -2.31}]}, "−2": {"guest": 1.29, "atom_that_it_replaces": 2.31, "nearest_neighbours": [{"element": "B", "count": 1, "mean_charge": 1.6, "in_the_perfect_crystal": 2.31}, {"element": "N", "count": 4, "mean_charge": -2.19, "in_the_perfect_crystal": -2.31}]}}}, "second_code": {"method": "Our DFT code repeated the stable states in r²SCAN+rVV10 as single points on VASP's structures and spins, with its own PAW files and its own energies of the elements. It then searched each for a lower electronic state, with the spin free and the atoms held. The structures, the band edges, any change in a larger supercell and any hydrogen-like estimate are taken from the first calculation, so those aren't checked.", "levels_above_valence_band": {"(+1/0)": {"VASP_eV": 2.21, "dft_eV": 2.2, "difference_as_percent_of_the_gap": -0.2}, "(0/−1)": {"VASP_eV": 4.41, "dft_eV": 4.42, "difference_as_percent_of_the_gap": 0.2}, "(−1/−2)": {"VASP_eV": 5.51, "dft_eV": 5.49, "difference_as_percent_of_the_gap": -0.5}}, "formation_energy_from_the_elements_in_mid_gap": {"VASP_eV": 4.84, "dft_eV": 4.76, "difference_as_percent": -1.6}, "search_by_charge": {"+1": "It found no state more than 0.05 eV lower.", "0": "It found no state more than 0.05 eV lower.", "−1": "It found no state more than 0.05 eV lower.", "−2": "It found no state more than 0.05 eV lower."}}}, "HSE06": {"method": {"name": "HSE06 supercell at one k-point, with the atoms relaxed from where r²SCAN+rVV10 left them after a search in PBEsol, and also from where the other hybrid did, and corrected for its size, with r²SCAN+rVV10's changes of energy in a larger supercell of 200 atoms", "program": "Our DFT code, after the semilocal runs in VASP 6.6.1, with our own scripts for the search, the relaxations and the size correction", "known_error": "As it's run here, against 45 measured levels of 3d metals on a site (19 in Si or Ge), this method was 0.18 eV off on average, or 16% of the gap (101% at worst), where guessing mid-gap is 24% off. Any that it didn't find in the gap (7) count as at its edge. That missed our pass mark, since it often mistook the change from one guest to another. As it's run here, 30 levels of 3d metals were 0.18 eV from measured ones on average, or 21% of their mean depth. Any that it didn't find in the gap (5) count as at its edge. The tests of the method as it's run here weren't blind: the calculation, and our rules for which values count, were refined after results on those cases had been seen, though nothing was fitted to them."}, "values": {"host_band_gap_eV": 5.51, "stable_charges": [1, 0, -1], "transition_levels": [{"charges": "+1/0", "above_valence_band_eV": 1.88, "below_conduction_band_eV": 3.63}, {"charges": "0/-1", "above_valence_band_eV": 4.33, "below_conduction_band_eV": 1.18}], "capture_of_a_carrier": {"charge_before": 1, "captures": "electron", "zero_phonon_line_eV": 3.63, "relaxation_energy_eV": 0.66, "mean_phonon_energy_meV": 114, "huang_rhys_factor": 5.8, "classical_barrier_to_nonradiative_capture_eV": 3.33, "emission_peak_if_radiative_eV": 2.97, "emission_width_at_300_K_eV": 0.66}}}, "DD-RSH-CAM": {"method": {"name": "DD-RSH-CAM supercell at one k-point, with the atoms relaxed from where r²SCAN+rVV10 left them after a search in PBEsol, and also from where the other hybrid did, and corrected for its size, with r²SCAN+rVV10's changes of energy in a larger supercell of 200 atoms", "program": "Our DFT code, after the semilocal runs in VASP 6.6.1, with our own scripts for the search, the relaxations and the size correction", "known_error": "As it's run here, against 42 measured levels of 3d metals on a site (19 in Si or Ge), this method was 0.23 eV off on average, or 19% of the gap (89% at worst), where guessing mid-gap is 24% off. Any that it didn't find in the gap (7) count as at its edge. That missed our pass mark, since it often mistook the change from one guest to another. It gave no value for 3 more. As it's run here, 27 levels of 3d metals were 0.44 eV from measured ones on average, or 51% of their mean depth. We count that as a miss. Any that it didn't find in the gap (7) count as at its edge. It gave no value for 3 more, which may be the harder ones. The tests of the method as it's run here weren't blind: the calculation, and our rules for which values count, were refined after results on those cases had been seen, though nothing was fitted to them."}, "values": {"host_band_gap_eV": 6.73, "stable_charges": [1, 0, -1, -2], "transition_levels": [{"charges": "+1/0", "above_valence_band_eV": 1.89, "below_conduction_band_eV": 4.84}, {"charges": "0/-1", "above_valence_band_eV": 5.02, "below_conduction_band_eV": 1.71}, {"charges": "-1/-2", "above_valence_band_eV": 6.52, "below_conduction_band_eV": 0.21}], "capture_of_a_carrier": {"charge_before": 1, "captures": "electron", "zero_phonon_line_eV": 4.84, "relaxation_energy_eV": 0.81, "mean_phonon_energy_meV": 114, "huang_rhys_factor": 7.1, "classical_barrier_to_nonradiative_capture_eV": 5.03, "emission_peak_if_radiative_eV": 4.03, "emission_width_at_300_K_eV": 0.72}}}}, "agreement": "The functionals r²SCAN+rVV10, HSE06 and DD-RSH-CAM agree that this defect can turn positive (a donor level) or negative (an acceptor level), but not on its charges: in r²SCAN+rVV10 and DD-RSH-CAM it is stable at a charge of +1, 0, −1 and −2; in HSE06 at +1, 0 and −1. A level counts here however deep it is, and needn't dope the crystal. Of the levels that can be compared, (+1/0) differs most: r²SCAN+rVV10, HSE06 and DD-RSH-CAM put it 40%, 34% and 28% of the way up their gaps, and differ by 12% of the gap. These results aren't independent: the hybrids start from r²SCAN+rVV10's structures and spins, or from each other's, and try no other charge, and r²SCAN+rVV10 takes HSE06's band edges. At a charge of −1 their spins differ, with a net moment of 2 μB in r²SCAN+rVV10, 4 μB in HSE06 and 4 μB in DD-RSH-CAM. At a charge of −2 their spins differ, with a net moment of 3 μB in r²SCAN+rVV10, 3 μB in HSE06 and 5 μB in DD-RSH-CAM.", "formation_energy_from_the_elements_in_mid_gap": {"about": "The guest comes from its element at 0 K, and any atom that it replaces returns to its own, so no compound limits their chemical potentials. The Fermi level is in the middle of HSE06's gap, and each method has its own lowest charge there. The elements have r²SCAN's structures and magnetic orders in each method, but for weak moments and moves worth under 0.05 eV, and any change that r²SCAN found in a larger supercell is added in each. Unless it's noted otherwise, the r²SCAN and rev-vdW-DF2 values are VASP's, shifted by our DFT code's difference from it on single points in r²SCAN. The HSE06 value comes from the same code and supercells as its levels, with no dispersion forces. The rev-vdW-DF2 value comes from single points in VASP on r²SCAN's structures and spins, at each charge within 0.5 eV of the lowest in r²SCAN. HSE06's and rev-vdW-DF2's formation energies haven't been checked against measurements. HSE06's value rests on elemental Cr, and a hybrid is poorly suited to a magnetic metal.", "r²SCAN+rVV10": {"program": "VASP, shifted towards our DFT code", "charge": 0, "energy_eV": 4.76}, "HSE06": {"program": "our DFT code", "charge": 0, "energy_eV": 4.74, "by_charge_with_fermi_level_at_valence_band_top_eV": {"+1": 2.86, "0": 4.74, "−1": 9.07}}, "rev-vdW-DF2": {"program": "VASP, shifted towards our DFT code", "charge": 0, "energy_eV": 5.14}, "agreement": {"on_the_sign": "they agree", "spread_eV": 0.4, "spread_as_percent_of_the_mean_size": 8}}, "explaining_quantities": {"about": "These are for the first supercell, and the charges that came out stable, except those whose energy is only an estimate. Each functional relaxes from the last one's structure, and stops once it's predicted to gain under 8 meV more (16 in r²SCAN, after its first step), so distances may be a few hundredths of an Å off its own minimum, or still the last one's. One k-point can split bonds that should be equal, by as much as 6% for a soft centre in a narrow gap, and so a splitting of that size doesn't show a real distortion. A guest's move off its site may be false too. Orbitals are Kohn–Sham ones at the supercell's one k-point, which misses the band edges, and count from that functional's own valence-band top with no correction for the cell's charge, so they aren't transition levels. The nearest atoms needn't all be bonded.", "host_band_edges_on_r²SCAN+rVV10's_structure_with_the_mean_potentials_aligned": {"r²SCAN+rVV10": {"valence_band_top_eV": 0.0, "conduction_band_bottom_eV": 4.76}, "HSE06": {"valence_band_top_eV": -0.55, "conduction_band_bottom_eV": 4.96}}, "host_static_permittivity_in_r²SCAN_principal_values": [3.2, 6.3, 6.3], "r²SCAN+rVV10": {"moments_and_shares": "within VASP's atomic spheres", "nearest_atoms_of_the_replaced_atom_Å": {"N": [1.44, 1.44, 1.44]}, "by_charge": {"+1": {"nearest_atoms_Å": {"N": [1.78, 1.78, 1.78, 2.09]}, "guest_off_its_site_Å": 1.03, "largest_move_of_a_host_atom_Å": 0.22, "the_cell's_moment_μB": 2, "moment_on_the_guest_μB": 1.8, "highest_filled_orbital": {"eV": 0.33, "percent_on_the_guest": 51}, "lowest_empty_orbital": {"eV": 2.03, "percent_on_the_guest": 73}}, "0": {"nearest_atoms_Å": {"N": [1.84, 1.85, 1.85, 2.26]}, "guest_off_its_site_Å": 1.11, "largest_move_of_a_host_atom_Å": 0.22, "the_cell's_moment_μB": 3, "moment_on_the_guest_μB": 2.57, "highest_filled_orbital": {"eV": 2.05, "percent_on_the_guest": 74}, "lowest_empty_orbital": {"eV": 3.75, "percent_on_the_guest": 60}}, "-1": {"is_settled": false, "nearest_atoms_Å": {"N": [1.88, 1.88, 1.89, 2.24], "B": [2.22]}, "guest_off_its_site_Å": 1.15, "largest_move_of_a_host_atom_Å": 0.48, "the_cell's_moment_μB": 2, "moment_on_the_guest_μB": 2.15, "highest_filled_orbital": {"eV": 2.95, "percent_on_the_guest": 41}, "lowest_empty_orbital": {"eV": 4.21, "percent_on_the_guest": 59}}, "-2": {"is_settled": false, "nearest_atoms_Å": {"N": [1.91, 1.95, 1.95, 2.22], "B": [2.16]}, "guest_off_its_site_Å": 1.11, "largest_move_of_a_host_atom_Å": 0.51, "the_cell's_moment_μB": 3, "moment_on_the_guest_μB": 2.54, "highest_filled_orbital": {"eV": 3.65, "percent_on_the_guest": 53}, "lowest_empty_orbital": {"eV": 4.54, "percent_on_the_guest": 59}}}}, "HSE06": {"moments_and_shares": "Hirshfeld's and Voronoi's, in our DFT code", "nearest_atoms_of_the_replaced_atom_Å": {"N": [1.44, 1.44, 1.44]}, "by_charge": {"+1": {"nearest_atoms_Å": {"N": [1.77, 1.77, 1.77, 2.07]}, "guest_off_its_site_Å": 1.0, "largest_move_of_a_host_atom_Å": 0.21, "the_cell's_moment_μB": 2, "moment_on_the_guest_μB": 1.86, "highest_filled_orbital": {"eV": 0.04, "percent_on_the_guest": 12}, "lowest_empty_orbital": {"eV": 3.15, "percent_on_the_guest": 59}}, "0": {"nearest_atoms_Å": {"N": [1.83, 1.83, 1.83]}, "guest_off_its_site_Å": 1.05, "largest_move_of_a_host_atom_Å": 0.21, "the_cell's_moment_μB": 3, "moment_on_the_guest_μB": 2.7, "highest_filled_orbital": {"eV": 1.46, "percent_on_the_guest": 48}, "lowest_empty_orbital": {"eV": 4.75, "percent_on_the_guest": 42}}, "-1": {"nearest_atoms_Å": {"N": [1.9, 1.94, 1.94, 2.23]}, "guest_off_its_site_Å": 1.1, "largest_move_of_a_host_atom_Å": 0.43, "the_cell's_moment_μB": 4, "moment_on_the_guest_μB": 3.25, "highest_filled_orbital": {"eV": 3.33, "percent_on_the_guest": 42}, "lowest_empty_orbital": {"eV": 5.29, "percent_on_the_guest": 37}}}}, "DD-RSH-CAM": {"moments_and_shares": "Hirshfeld's and Voronoi's, in our DFT code", "nearest_atoms_of_the_replaced_atom_Å": {"N": [1.44, 1.44, 1.44]}, "by_charge": {"+1": {"nearest_atoms_Å": {"N": [1.76, 1.76, 1.76, 2.06]}, "guest_off_its_site_Å": 0.97, "largest_move_of_a_host_atom_Å": 0.24, "the_cell's_moment_μB": 2, "moment_on_the_guest_μB": 1.97, "highest_filled_orbital": {"eV": -0.06, "percent_on_the_guest": 2}, "lowest_empty_orbital": {"eV": 4.58, "percent_on_the_guest": 59}}, "0": {"nearest_atoms_Å": {"N": [1.83, 1.83, 1.83]}, "guest_off_its_site_Å": 1.02, "largest_move_of_a_host_atom_Å": 0.18, "the_cell's_moment_μB": 3, "moment_on_the_guest_μB": 2.78, "highest_filled_orbital": {"eV": 0.69, "percent_on_the_guest": 22}, "lowest_empty_orbital": {"eV": 6.06, "percent_on_the_guest": 38}}, "-1": {"nearest_atoms_Å": {"N": [1.9, 1.95, 1.95, 2.27]}, "guest_off_its_site_Å": 1.07, "largest_move_of_a_host_atom_Å": 0.42, "the_cell's_moment_μB": 4, "moment_on_the_guest_μB": 3.44, "highest_filled_orbital": {"eV": 3.17, "percent_on_the_guest": 45}, "lowest_empty_orbital": {"eV": 6.75, "percent_on_the_guest": 20}}, "-2": {"nearest_atoms_Å": {"N": [1.96, 2.02, 2.03, 2.2], "B": [2.31]}, "guest_off_its_site_Å": 1.19, "largest_move_of_a_host_atom_Å": 0.35, "the_cell's_moment_μB": 5, "moment_on_the_guest_μB": 3.81, "highest_filled_orbital": {"eV": 3.9, "percent_on_the_guest": 30}, "lowest_empty_orbital": {"eV": 7.04, "percent_on_the_guest": 5}}}}}, "structure": {"host": {"relaxed_in": "r²SCAN+rVV10", "relaxed_by": "our DFT code", "cell": {"a": 2.501, "c": 6.529}, "sites": [["B", "2c", "1/3", "2/3", 0.25], ["N", "2d", "1/3", "2/3", 0.75]], "starting_structure": "a measured one from the Crystallography Open Database"}, "defect_in_r²SCAN+rVV10": {"supercell_vectors_Å": [[3.751, -6.497, 6.529], [-7.502, 0.0, 6.529], [-5.001, -8.662, 0.0]], "the_16_nearest_atoms_from_the_guest_by_charge_Å": {"+1": [["N", 1.36, -0.78, -0.85], ["N", -1.34, -0.77, -0.87], ["N", 0.0, 1.56, -0.86], ["N", 0.01, 0.0, 2.09], ["B", -1.28, -0.74, 2.26], ["B", 0.01, 1.48, 2.26], ["B", 1.29, -0.74, 2.26], ["B", -1.26, -2.2, -1.02], ["B", -2.54, 0.0, -1.01], ["B", 1.27, 2.2, -1.01], ["B", -1.27, 2.21, -1.0], ["B", 1.28, -2.2, -1.0], ["B", 2.55, 0.0, -0.99], ["N", -2.5, 1.45, -1.0], ["N", 0.01, -2.89, -1.01], ["N", 2.51, 1.44, -1.01]], "0": [["N", -1.33, -0.76, -1.03], ["N", 0.03, 1.6, -0.93], ["N", 1.39, -0.77, -0.94], ["N", 0.03, 0.03, 2.26], ["B", -1.24, -0.71, 2.31], ["B", 1.31, -0.71, 2.29], ["B", -1.24, -2.16, -1.14], ["B", 0.03, 1.49, 2.3], ["B", -2.51, 0.02, -1.12], ["B", 1.31, -2.17, -1.09], ["B", -1.23, 2.22, -1.08], ["B", 2.57, 0.01, -1.07], ["B", 1.29, 2.22, -1.08], ["N", 0.03, -2.87, -1.1], ["N", -2.48, 1.47, -1.07], ["N", 2.54, 1.47, -1.07]], "-1, not settled": [["N", 0.26, 1.75, -0.64], ["N", 1.64, -0.65, -0.66], ["N", -1.04, -0.59, -1.46], ["B", -0.96, -0.55, 1.92], ["N", 0.31, 0.19, 2.21], ["B", -0.99, -2.01, -1.32], ["B", -2.24, 0.16, -1.31], ["B", 1.57, -2.01, -1.01], ["B", -0.96, 2.37, -0.98], ["B", 1.55, -0.55, 2.26], ["B", 0.3, 1.63, 2.27], ["B", 1.52, 2.35, -0.86], ["B", 2.8, 0.14, -0.87], ["N", -2.21, 1.61, -1.12], ["N", 0.28, -2.71, -1.15], ["N", -2.23, 0.18, 2.11]], "-2, not settled": [["N", 0.25, 1.78, -0.64], ["N", 1.63, -0.57, -0.9], ["N", -1.06, -0.54, -1.55], ["B", -1.01, -0.49, 1.85], ["N", 0.3, 0.23, 2.19], ["B", -2.21, 0.19, -1.18], ["B", -1.01, -1.93, -1.33], ["B", 1.56, -1.94, -1.11], ["B", 1.53, -0.49, 2.23], ["B", -0.97, 2.41, -0.95], ["B", 0.28, 1.67, 2.26], ["N", 0.27, -2.66, -1.19], ["B", 1.5, 2.39, -0.87], ["B", 2.79, 0.19, -0.96], ["N", -2.22, 1.67, -1.08], ["N", -0.98, -1.97, 2.18]]}}}, "notes": {"on all the methods": ["Charges from +3 to −3 were calculated, in a supercell of 96 atoms whose images lie 9.9 Å apart. There, at one mean-value k-point, away from Γ, VASP relaxed 89 defect structures with PBEsol, and then, with r²SCAN+rVV10, the best at each charge that the defect held. A relaxation stops, often at its first step in the second functional, once it is predicted to gain under 4 meV more in the first or 8 meV in the second (16 after its first step), and that gain is counted. One that runs out of steps may have up to 50 meV left. The size correction (after Kumagai and Oba) uses a static permittivity of 3.2 to 6.3 by axis. Of the structures in PBEsol, 44 began from random distortions, at charges of +2, +1, 0, −1 and −2. Where PBEsol left other forms near the best there, the lowest few were relaxed in r²SCAN+rVV10 too. Last, eight in PBEsol began from the best structure of a nearby charge. That stage found no clearly lower state that is counted. Since the first supercell's size can decide between close structures, one more of them, at a charge of −1, was relaxed in r²SCAN+rVV10 in a larger one too. No clearly lower state came of that.", "Only the nearest neighbours are listed, so longer bonds may be left out.", "Every value leaves out spin–orbit coupling, which in r²SCAN+rVV10 hardly changes the host's gap.", "The host was relaxed with its symmetry kept. On a coarser k-mesh that both codes took, VASP's gap with the supercell's PAW files differs from our DFT code's in HSE06 by −0.008 eV (−0.1%), and in DD-RSH-CAM by −0.008 eV (−0.1%).", "DD-RSH-CAM's share of exact exchange comes from the electronic permittivity in r²SCAN, and wasn't made self-consistent. Fitted to the screening in the random-phase approximation on r²SCAN's bands, its inverse range is 1.42 Å⁻¹.", "The search can still miss a lower structure. In 91 settled defects of a random sample, twelve further random starting structures at each charge that they held lowered the least energy at some Fermi level by over 0.1 eV in 11, in r²SCAN's first supercell. The median of those falls was 0.4 eV (17% of the gap), and the largest 1.9 eV. Counting unstable charges too, 27 of 424 states fell by over 0.1 eV. This record's values include no such further random structures.", "To scale any error here, 0.1 eV is 1.8% of this crystal's gap in HSE06. The tests and other runs of ours that the methods' notes cite mostly used earlier builds of the programs."], "on r²SCAN+rVV10": ["Aligned by the mean electrostatic potential, HSE06's valence-band top lies 0.55 eV below r²SCAN+rVV10's, and its conduction-band bottom 0.21 eV above r²SCAN+rVV10's, whose gap is 4.76 eV with the supercell's settings. Unless it is said below, a deep level stays put while those edges move, so its depth changes by that edge's shift.", "With r²SCAN+rVV10, VASP also relaxed the states that are stable or nearly so in a larger supercell, of 200 atoms whose images lie 12.5 Å apart, and corrected them likewise. That changed their energies by −0.02 eV at +1, 0.00 eV at 0, −0.04 eV at −1 and −0.04 eV at −2. One more state was run in that cell, but at a charge of +2, a carrier that was held in the first cell didn't stay localised there by our test, which can be too strict, so its energy is less sure. The results include those changes, while the structures and the relaxation that follows a capture are the first cell's. Any other charge takes the change of the nearest one that was repeated. Counting from the valence-band top, the first cell alone gave (+1/0) at 2.19 eV; (0/−1) at 4.45 eV.", "At a charge of +1, with two unpaired electrons and 89% of the atoms' spin on one Cr, it has 4 N at 1.78 to 2.09 Å, where B had 3 N at 1.44 Å, and lies 1.0 Å off the site. At a charge of 0, with three unpaired electrons and 92% of the atoms' spin on one Cr, it has 3 N at 1.85 Å, where B had 3 N at 1.44 Å, and lies 1.1 Å off the site. At a charge of −1, with two unpaired electrons and 84% of the atoms' spin on one Cr, it has 4 N at 1.88 to 2.24 Å and 1 B at 2.22 Å, where B had 3 N at 1.44 Å, and lies 1.2 Å off the site. At a charge of −2, with three unpaired electrons and 88% of the atoms' spin on one Cr, it has 4 N at 1.91 to 2.22 Å and 1 B at 2.16 Å, where B had 3 N at 1.44 Å, and lies 1.1 Å off the site.", "At a charge of +1 the defect can capture an electron from the conduction-band bottom, which frees 3.30 eV. The atoms then move, by 1.5 amu^½ Å in mass-weighted distance, and give 0.54 eV to phonons, so the emission peaks at 2.76 eV. Of that relaxation, 0.13 eV is the correction for the cell's size, mostly for the ions' polarisation beyond it. The motion and its forces are only those within the cell. By the forces that set off that motion, the phonons' mean energy is 113 meV, and so the Huang–Rhys factor is 4.8. That makes the band 0.58 eV wide at half its height in the cold, and 0.59 eV at 300 K. The two states' parabolas cross 3.5 eV up, which is the classical barrier to capture without light. Any error in HSE06's gap passes into these energies. Stiff modes rule the phonons' mean energy, so the Huang–Rhys factor is a lower bound. This isn't the light of a transition within Cr's own d or f shells, which wasn't calculated. In our tests of an earlier version of this method in GaN, emission peaks were 0.15 to 0.9 eV too low, or 4 to 26% of its gap.", "Each layer's mean position in its plane was held, since in a supercell one defect can make whole layers slide, as it couldn't in a large crystal. Where Cr has a partly filled d or f shell, its levels are less sure, since r²SCAN misplaces such a shell. The spin isn't settled, since in the first supercell, with four unpaired electrons the charge of −1 lies only about 0.02 eV higher than with two; and with five unpaired electrons the charge of −2 lies only about 0.08 eV higher than with three. That near the conduction-band bottom, and at so high a charge, (−1/−2) may not lie in the gap at all, given the error of the correction for the cell's size.", "With the Fermi level at the valence-band top, the formation energy is 3.12 eV at a charge of +3. By these runs that charge is never stable, and in a larger cell the defect may not keep it.", "N₂ is taken as no richer than at 1000 K and 1 bar, and all else is at 0 K.", "The supercell's shape and volume were held, and the strain around this Cr reaches its images, so the formation energies may be too high or too low.", "At a charge of −3, where it isn't stable, the last carriers may be the band's own, which only so small a cell holds near the defect. The size correction reaches 2.7 eV in the first supercell, so the energy at a charge of +2 and −3 is less sure. The level (−1/−2) lies inside r²SCAN's own conduction band, and would leave the gap if it moved with that edge to HSE06's. HSE06 often makes so wide a gap too narrow, by a few tenths of an eV or, in the widest, by over 2 eV, so levels may lie further from one edge or both than is given, and one just inside the true gap may be missed. The edges' error also passes into the formation energies of charged states, and of those with a shallow or localised carrier.", "The chemical potentials rest on energies at 0 K in r²SCAN+rVV10, by our DFT code, of the elements, the host and any competing phases, each relaxed within its symmetry and searched for lower magnetic states in small cells. Those phases were picked from lists of known and predicted crystals by earlier calculations and learned potentials' estimates, so one may have been missed. Unmeasured cells that seem to be only the host with a little of the guest weren't counted.", "The formation energy depends only on the difference between the two chemical potentials, and other pairs may give the same."], "on HSE06": ["Our DFT code then relaxed the perfect cell and twelve of the defect's structures in HSE06, on the same lattice but without dispersion forces. The perfect cell's atoms hardly moved. The valence-band top is the perfect cell's highest level, moved by HSE06's step from its k-point to the true top, and the gap of 5.5 eV is HSE06's by our DFT code.", "At each structure's end our DFT code searched for a lower electronic state, with the net spin free. The atoms were held in that search, so it can miss a state that is lower only once they have moved. At a charge of +3 it found a state 0.07 eV lower, with a net moment of 0.0 μB, which isn't counted, since a carrier is in a band or a wide orbital there, which gains too much by exchange with itself in so small a cell.", "At a charge of −1 the defect was also relaxed from the structure and spin that it has in DD-RSH-CAM, which gave the state that counts, whose gain on relaxing is from there. At a charge of −2 the defect was also relaxed from the structure and spin that it has in DD-RSH-CAM, which gave no clearly lower state that it holds tightly.", "With r²SCAN+rVV10, VASP also relaxed the states that are stable or nearly so in a larger supercell, of 200 atoms whose images lie 12.5 Å apart, and corrected them likewise. That changed their energies by −0.02 eV at +1, 0.00 eV at 0, −0.04 eV at −1 and −0.04 eV at −2. One more state was run in that cell, but at a charge of +2, a carrier that was held in the first cell didn't stay localised there by our test, which can be too strict, so its energy is less sure. HSE06 wasn't run in that cell, and its energies at those charges are given the same changes. Any other charge takes the change of the nearest one that was repeated.", "As the Fermi level rises through the gap, the defect's charge goes from +1 to 0, then −1. (+1/0) lies 1.88 eV above the valence-band top and 3.63 eV below the conduction-band bottom. (0/−1) lies 4.33 eV above the valence-band top and 1.18 eV below the conduction-band bottom.", "Counting from the valence-band top, the study from r²SCAN+rVV10's energies, in the same gap, has (+1/0) at 2.21 eV; (0/−1) at 4.41 eV; (−1/−2) at 5.51 eV.", "At a charge of +1, with two unpaired electrons and 93% of the atoms' spin on one Cr, it has 4 N at 1.77 to 2.07 Å, where B had 3 N at 1.44 Å, and lies 1.0 Å off the site. At a charge of 0, with three unpaired electrons and 90% of the atoms' spin on one Cr, it has 3 N at 1.83 Å, where B had 3 N at 1.44 Å, and lies 1.0 Å off the site. At a charge of −1, with four unpaired electrons and 81% of the atoms' spin on one Cr, it has 4 N at 1.90 to 2.23 Å, where B had 3 N at 1.44 Å, and lies 1.1 Å off the site.", "The defect's own relaxation in HSE06 gained 0.07 eV at +3, 0.03 eV at +2, 0.01 eV at +1, 0.03 eV at 0, 0.04 eV at −1, 0.03 eV at −2 and 0.01 eV at −3.", "At a charge of +1 the defect can capture an electron from the conduction-band bottom, which frees 3.63 eV. The atoms then move, by 1.6 amu^½ Å in mass-weighted distance, and give 0.66 eV to phonons, so the emission peaks at 2.97 eV. Of that relaxation, 0.13 eV is the correction for the cell's size, mostly for the ions' polarisation beyond it. The motion and its forces are only those within the cell. By the forces that set off that motion, the phonons' mean energy is 114 meV, and so the Huang–Rhys factor is 5.8. That makes the band 0.65 eV wide at half its height in the cold, and 0.66 eV at 300 K. The two states' parabolas cross 3.3 eV up, which is the classical barrier to capture without light. Any error in HSE06's gap passes into these energies. Stiff modes rule the phonons' mean energy, so the Huang–Rhys factor is a lower bound. This isn't the light of a transition within Cr's own d or f shells, which wasn't calculated. This hybrid's light, as it's calculated here, wasn't checked against measurement.", "Each layer's mean position in its plane was held, since in a supercell one defect can make whole layers slide, as it couldn't in a large crystal. Where Cr has a partly filled d or f shell, its levels are less sure, since its starting structures and spins come from semilocal functionals, and a hybrid too can misplace such a shell.", "HSE06 often makes so wide a gap too narrow, by a few tenths of an eV or, in the widest, by over 2 eV, so levels may lie further from one edge or both than is given, and one just inside the true gap may be missed."], "on DD-RSH-CAM": ["Our DFT code then relaxed the perfect cell and eleven of the defect's structures in DD-RSH-CAM, on the same lattice but without dispersion forces. The perfect cell's atoms hardly moved. The valence-band top is the perfect cell's highest level, moved by DD-RSH-CAM's step from its k-point to the true top, and the gap of 6.7 eV is DD-RSH-CAM's by our DFT code. DD-RSH-CAM's share of exact exchange falls from 100% at short range to 26% at long range, which is the inverse of the crystal's electronic permittivity, and is half way between at 0.3 Å.", "At each structure's end our DFT code searched for a lower electronic state, with the net spin free. The atoms were held in that search, so it can miss a state that is lower only once they have moved. At a charge of +3 the state that counts is that search's, with opposed moments and no net spin, and lies 1.46 eV below the state with no net spin from which the search began, which is part of its gain on relaxing. At a charge of −1 the state that counts is that search's, with four unpaired electrons, and lies 0.48 eV below the state with two unpaired electrons from which the search began, which is part of its gain on relaxing. At a charge of −2 the state that counts is that search's, with five unpaired electrons, and lies 0.99 eV below the state with one unpaired electron from which the search began, which is part of its gain on relaxing.", "At a charge of −1 the defect was also relaxed from the structure and spin that it has in HSE06, which gave no clearly lower state that it holds tightly.", "With r²SCAN+rVV10, VASP also relaxed the states that are stable or nearly so in a larger supercell, of 200 atoms whose images lie 12.5 Å apart, and corrected them likewise. That changed their energies by −0.02 eV at +1, 0.00 eV at 0, −0.04 eV at −1 and −0.04 eV at −2. One more state was run in that cell, but at a charge of +2, a carrier that was held in the first cell didn't stay localised there by our test, which can be too strict, so its energy is less sure. DD-RSH-CAM wasn't run in that cell, and its energies at those charges are given the same changes. Any other charge takes the change of the nearest one that was repeated.", "As the Fermi level rises through the gap, the defect's charge goes from +1 to 0, then −1, then −2. (+1/0) lies 1.89 eV above the valence-band top and 4.84 eV below the conduction-band bottom. (0/−1) lies 5.02 eV above the valence-band top and 1.71 eV below the conduction-band bottom. (−1/−2) lies 6.52 eV above the valence-band top and 0.21 eV below the conduction-band bottom.", "Counting from the valence-band top, the study from r²SCAN+rVV10's energies, in HSE06's gap of 5.5 eV, has (+1/0) at 2.21 eV; (0/−1) at 4.41 eV; (−1/−2) at 5.51 eV. That puts (+1/0) 3.30 eV, (0/−1) 1.11 eV and (−1/−2) 0.00 eV below HSE06's conduction-band bottom.", "At a charge of +1, with two unpaired electrons and 94% of the atoms' spin on one Cr, it has 4 N at 1.76 to 2.06 Å, where B had 3 N at 1.44 Å, and lies 1.0 Å off the site. At a charge of 0, with three unpaired electrons and 93% of the atoms' spin on one Cr, it has 3 N at 1.83 Å, where B had 3 N at 1.44 Å, and lies 1.0 Å off the site. At a charge of −1, with four unpaired electrons and 86% of the atoms' spin on one Cr, it has 4 N at 1.90 to 2.27 Å, where B had 3 N at 1.44 Å, and lies 1.1 Å off the site. At a charge of −2, with five unpaired electrons and 76% of the atoms' spin on one Cr, it has 4 N at 1.96 to 2.20 Å and 1 B at 2.31 Å, where B had 3 N at 1.44 Å, and lies 1.2 Å off the site.", "The defect's own relaxation in DD-RSH-CAM gained 1.69 eV at +3, 0.12 eV at +2, 0.05 eV at +1, 0.06 eV at 0, 0.60 eV at −1, 1.18 eV at −2 and 0.05 eV at −3.", "At a charge of +1 the defect can capture an electron from the conduction-band bottom, which frees 4.84 eV. The atoms then move, by 1.8 amu^½ Å in mass-weighted distance, and give 0.81 eV to phonons, so the emission peaks at 4.03 eV. Of that relaxation, 0.13 eV is the correction for the cell's size, mostly for the ions' polarisation beyond it. The motion and its forces are only those within the cell. By the forces that set off that motion, the phonons' mean energy is 114 meV, and so the Huang–Rhys factor is 7.1. That makes the band 0.72 eV wide at half its height in the cold, and 0.72 eV at 300 K. The two states' parabolas cross 5.0 eV up, which is the classical barrier to capture without light. Any error in DD-RSH-CAM's gap passes into these energies. Stiff modes rule the phonons' mean energy, so the Huang–Rhys factor is a lower bound. This isn't the light of a transition within Cr's own d or f shells, which wasn't calculated. This hybrid's light, as it's calculated here, wasn't checked against measurement.", "Each layer's mean position in its plane was held, since in a supercell one defect can make whole layers slide, as it couldn't in a large crystal. Where Cr has a partly filled d or f shell, its levels are less sure, since its starting structures and spins come from semilocal functionals, and a hybrid too can misplace such a shell. That near the conduction-band bottom, and at so high a charge, (−1/−2) may not lie in the gap at all, given the error of the correction for the cell's size."]}, "run_times": ["HSE06 single point, with a search for lower states, in our DFT code, 2 runs (96 atoms): 127 to 292 s each on 8 vCPUs (AMD EPYC).", "HSE06 relaxation, with a search for lower states, in our DFT code, 13 runs (96 atoms): 59 to 1,921 s each on 8 vCPUs (AMD EPYC, Intel Xeon).", "HSE06 band edges of the host in our DFT code (4 atoms): 4 s on 16 vCPUs (AMD EPYC).", "DD-RSH-CAM single point, with a search for lower states, in our DFT code, 2 runs (96 atoms): 214 to 615 s each on 8 vCPUs (AMD EPYC).", "DD-RSH-CAM relaxation, with a search for lower states, in our DFT code, 12 runs (96 atoms): 92 to 3,468 s each on 8 vCPUs (AMD EPYC, Intel Xeon).", "DD-RSH-CAM band edges of the host in our DFT code (4 atoms): 5 s on 16 vCPUs (AMD EPYC).", "HSE06 single point of a reference in our DFT code, 2 runs (2 to 12 atoms): 19 to 151 s each on 8 vCPUs (AMD EPYC, Intel Xeon).", "r²SCAN+rVV10 single point, with a search for lower states, in our DFT code, 5 runs (96 atoms): 48 to 100 s each on 8 vCPUs (AMD EPYC, Intel Xeon).", "r²SCAN+rVV10 single point of a reference in our DFT code, 2 runs (2 to 12 atoms): 7 s each on 8 vCPUs (AMD EPYC)."]}